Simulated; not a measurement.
{"formula": "Sr3US7", "space_group": "Imm2", "property": "Bader charges", "method": {"name": "r²SCAN+rVV10, with Bader's analysis of the density", "program": "our DFT code", "known_error": "In our tests on over 100 crystals, our DFT code's and VASP's mean charges of an element differed by 0.01 e in the median, and by about 0.3 e at most, in perchlorates, where our DFT code's match a calculation with all the electrons."}, "notes": ["Sites are numbered by element in the order of the structure's list, and are given only where an element's atoms differ by 0.05 e or more.", "A Bader charge is not an oxidation state: in a salt it's usually smaller, and in an alloy it also counts how the atoms share the space.", "Our own script averages the atoms' charges, and gives any maximum of the density on a bond between two like atoms of a non-metal or metalloid to those atoms.", "The values leave out spin–orbit coupling.", "The remaining notes are on the crystal's structure and ground state.", "A partly filled 5f shell has several states in r²SCAN, and a calculation can end in one that is up to 0.1 eV per atom above the lowest, with another gap and another ranking of the magnetic orders.", "The ground state's moments on uranium are the spins alone, without the orbital moments that spin–orbit coupling brings. The real moments on uranium, and their order, may be quite different, or they may vanish.", "r²SCAN puts the filled 5f levels of uranium too high and the empty ones too low, so the real gap may be much wider than r²SCAN's.", "The ground state's two gaps alone don't show whether spin–orbit coupling has inverted the bands.", "With spin–orbit coupling a gap in r²SCAN+rVV10 is usually too narrow, unless the bands are inverted, so it needn't be nearer the real one than the gap without.", "r²SCAN+rVV10 can choose the wrong magnetic order, or give one to a crystal that really has none."], "caution": "The crystal's structure or ground state is in some doubt; see the notes after the results.", "values": {"mean_charges_e": {"Sr": 1.54, "U": 2.13, "S": -0.96}, "charges_of_unlike_sites_e": {"S1": -1.3, "S2": -0.68, "S3": -1.33, "S4": -0.7}, "mean_basin_volumes_Å3": {"Sr": 18.6, "U": 18.6, "S": 28.4}}, "structure": {"cell": {"a": 5.434, "b": 11.473, "c": 8.77}, "sites": [["Sr", "2a", 0, 0, 0], ["Sr", "4d", 0, 0.2601, 0.2956], ["U", "2b", 0, 0.5, 0.9099], ["S", "2a", 0, 0, 0.3456], ["S", "4c", 0.3073, 0, 0.7075], ["S", "4d", 0, 0.2649, 0.9484], ["S", "4d", 0, 0.4089, 0.6031]], "relaxed_in": "r²SCAN+rVV10", "starting_structure": "a calculated one, made by putting other elements into a structure from the Materials Project or the Crystallography Open Database and relaxing it with the learned potential PET-OMat"}, "ground_state": {"method": "r²SCAN+rVV10", "program": "our DFT code", "energy_above_hull_meV_per_atom": 12, "magnetic_order": "ferromagnetic", "kind_of_order_is_decided_in_this_method": false}, "notes_on_the_results": {"notes": ["The remaining notes are on the crystal's structure and ground state.", "The magnetic order is undecided, since the lowest states are too close to rank with confidence."]}, "run_times": {"this_property": ["Our DFT code, r²SCAN+rVV10 single point with Bader charges (11 atoms, 192 k-points, spin-polarised): 83 s on 16 vCPUs (Intel Xeon)."]}}